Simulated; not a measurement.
{"formula": "YScAu2Ga2", "space_group": "P-3m1", "property": "electric field gradients and quadrupole couplings", "method": {"name": "r²SCAN", "program": "dft", "known_error": "These runs use's own PAW data, which differ from the ground state's."}, "notes": ["The gradients are for atoms at rest. Vzz is the tensor's principal value of largest size. A coupling is the size of eQVzz/h, for the isotope's tabulated quadrupole moment Q (Stone, IAEA, INDC(NDS)-0833, 2021).", "Spin–orbit coupling is left out, which can move the gradients at and beside Au. In our tests it moved some heavy elements' by next to nothing, and Bi's in Bi₂Se₃ by over half."], "caution": "Some of these results are doubtful; see the notes after them.", "structure": {"cell": {"a": 4.434, "c": 6.888}, "sites": [["Y", "1a", 0, 0, 0], ["Sc", "1b", 0, 0, 0.5], ["Au", "2d", "1/3", "2/3", 0.2796], ["Ga", "2d", "1/3", "2/3", 0.7163]], "relaxed_in": "r²SCAN", "starting_structure": "a calculated one from the Alexandria database"}, "values": {"sites": {"Y": {"Vzz_1e21_V_per_m2": -2.64, "asymmetry": 0.0}, "Sc": {"Vzz_1e21_V_per_m2": 0.94, "asymmetry": 0.0, "isotope": "45Sc", "quadrupole_coupling_size_MHz": 4.97, "highest_NQR_line_MHz": 1.07}, "Au": {"Vzz_1e21_V_per_m2": 25.2, "asymmetry": 0.0, "Vzz_axis": "along c", "isotope": "197Au", "quadrupole_coupling_size_MHz": 334, "highest_NQR_line_MHz": 167}, "Ga": {"Vzz_1e21_V_per_m2": 10.7, "asymmetry": 0.0, "isotope": "69Ga", "quadrupole_coupling_size_MHz": 44.1, "highest_NQR_line_MHz": 22.1}}}, "ground_state": {"method": "r²SCAN", "program": "dft", "energy_above_hull_meV_per_atom": 6, "magnetic_order": "none"}, "notes_on_the_results": {"notes": ["By Löwdin's projections in the DFT code, Au's d orbitals hold 9.52 electrons, and dxy + dx²−y² − (dxz + dyz)/2 − dz² is −0.06, with z along the axis of Vzz. These counts move charge from anions to cations, so they compare only between sites with like neighbours, and to about 0.03 electron. A positive imbalance makes Vzz more positive, but uneven p orbitals, which aren't counted, often outweigh it.", "The gradient at Au is less sure than the known error says. Those of linear gold(I) were 11 to 38% too small, and those of square-planar gold(III) up to 1.9 mm/s off, most of all where the measured one is near zero.", "At Y, Sc and Ga, a coarser mesh of k-points may change the gradient by up to a quarter, or by 0.04 × 10²¹ V/m² where it is small."]}, "run_times": {"this_property": ["r²SCAN single point with electric field gradients (6 atoms, 3,600 k-points): 36 s on 4 vCPUs (Intel Xeon).", "r²SCAN single point with electric field gradients on a coarser k-mesh as a check (6 atoms, 1,960 k-points): 36 s on 4 vCPUs (Intel Xeon).", "r²SCAN single point (6 atoms, 847 k-points): 20 s on 4 vCPUs (AMD EPYC).", "Together these used 6.1 vCPU-minutes."]}}